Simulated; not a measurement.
{"formula": "KNO3", "space_group": "Pnma", "property": "Bader charges", "method": {"name": "r²SCAN, with Bader's analysis of the density", "program": "our DFT code", "known_error": "In our tests on over 100 crystals, our DFT code's and VASP's mean charges of an element differed by 0.01 e in the median, and by about 0.3 e at most, in perchlorates, where our DFT code's match a calculation with all the electrons."}, "notes": ["A Bader charge is not an oxidation state: in a salt it's usually smaller, and in an alloy it also counts how the atoms share the space.", "Our own script averages the atoms' charges, and gives any maximum of the density on a bond between two like atoms of a non-metal or metalloid to those atoms.", "The remaining notes are on the crystal's structure and ground state.", "The gap in r²SCAN is typically 20 to 30% too narrow, by our tests."], "structure": {"cell": {"a": 6.226, "b": 5.421, "c": 9.198}, "sites": [["K", "4c", 0.2457, 0.25, 0.0836], ["N", "4c", 0.0915, 0.25, 0.7462], ["O", "4c", 0.095, 0.25, 0.6099], ["O", "8d", 0.0917, 0.0496, 0.8144]], "relaxed_in": "r²SCAN", "starting_structure": "a measured one from the Crystallography Open Database"}, "values": {"mean_charges_e": {"K": 0.9, "N": 0.87, "O": -0.59}, "mean_basin_volumes_Å3": {"K": 19.6, "N": 5.5, "O": 16.6}}, "ground_state": {"method": "r²SCAN", "program": "our DFT code", "energy_above_hull_meV_per_atom": 0, "magnetic_order": "none"}, "notes_on_the_results": {"notes": ["The basins leave out 4% of the cell, where the density is under 0.001 electrons per bohr³."]}, "run_times": {"this_property": ["Our DFT code, r²SCAN single point with Bader charges (20 atoms, 120 k-points): 22 s on 4 vCPUs (AMD EPYC)."]}}